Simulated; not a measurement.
{"formula": "V6F13", "space_group": "P-1", "property": "orbital make-up of the electronic states", "method": {"name": "r²SCAN+U (U = 1 eV on V), with Löwdin's projections of the states", "program": "our DFT code", "known_error": "In our tests on eleven compounds of Cr to Ni, VASP's U, which acts on other orbitals than our DFT code's, gave the d states 1 to 9 points more of the valence edge, in one made the lowest empty state another band's, and moved the d states' centre up by up to 0.4 eV and the anion's p down by up to 0.6 in the five where those were compared, while another choice of orbitals often changes a share by 10 to 60% of itself."}, "notes": ["Our DFT code projects the states on free atoms' orbitals, made orthogonal by Löwdin's method, and our own script averages over energy, so counts and shares are approximate.", "A shell's centre is the mean energy of the middle 80% of its filled states, over all its element's atoms, and its marks are the means around their 10% and 90% points. Its count includes its share of the bonds, so a formally empty shell has one too.", "What a shell has below the lowest energy that is counted, as in the 2s bands of N, O and F, is left out, so its count can be short.", "Energies are from the valence-band top, and states are counted down to −12 eV. A shell may have gaps between its marks, so its centre is a mean and needn't be a level. Weight in a distant band can pull a mark far out, and the centre too.", "The U lowers the filled states of the shell that it acts on and raises the empty ones, so these figures depend on its size.", "The shares of the highest filled and the lowest empty state are means over any states that are degenerate with them. Those within 0.3 eV can differ, since a flatter band nearby can outweigh that state.", "The rest of the states lies in shells that aren't named, such as most elements' outer s, or in no orbital, as between the atoms. Most metals' empty p shells aren't projected on, so their neighbours' counts and shares take in part of that weight.", "The remaining notes are on the crystal's structure and ground state.", "In our tests on five chlorides and bromides, the gap in r²SCAN with a U was up to 1.5 eV too narrow. We have tested no fluoride, whose gap may be several eV too narrow.", "r²SCAN+U can choose the wrong magnetic order, or give one to a crystal that really has none."], "caution": "The crystal's structure or ground state is in some doubt; see the notes after the results.", "structure": {"cell": {"a": 7.879, "b": 7.978, "c": 10.214, "alpha": 71.18, "beta": 75.88, "gamma": 62.35}, "sites": [["V", "2i", 0.0403, 0.0824, 0.2517], ["V", "2i", 0.1377, 0.2781, 0.5028], ["V", "2i", 0.2193, 0.4297, 0.0183], ["V", "2i", 0.2492, 0.4886, 0.731], ["V", "2i", 0.315, 0.6434, 0.2488], ["V", "2i", 0.4227, 0.8448, 0.4964], ["F", "2i", 0.0276, 0.7233, 0.6259], ["F", "2i", 0.0524, 0.4198, 0.8913], ["F", "2i", 0.1124, 0.5569, 0.3882], ["F", "2i", 0.1044, 0.8787, 0.1543], ["F", "2i", 0.1665, -0.003, 0.6117], ["F", "2i", 0.1803, 0.6791, 0.8556], ["F", "2i", 0.23, 0.1807, 0.1353], ["F", "2i", 0.2596, 0.8426, 0.3643], ["F", "2i", 0.3159, 0.2865, 0.6198], ["F", "2i", 0.3526, 0.4797, 0.1262], ["F", "2i", 0.3987, 0.1276, 0.3966], ["F", "2i", 0.45, 0.306, 0.8726], ["F", "2i", 0.4706, 0.567, 0.6219]], "relaxed_in": "r²SCAN+U (U = 1 eV on V)", "starting_structure": "a calculated one from the Materials Project"}, "values": {"filled_shells": {"V 3d": {"electrons_per_atom": 3.3, "centre_eV": -1.51, "lower_mark_eV": -7.2, "upper_mark_eV": -0.3}, "F 2p": {"electrons_per_atom": 5.7, "centre_eV": -6.67, "lower_mark_eV": -7.9, "upper_mark_eV": -5.4}}, "shares_within_0.3_eV_of_the_valence_band_top_percent": {"V 3d": 89, "F 2p": 10, "the rest": 1}, "shares_within_0.3_eV_of_the_conduction_band_bottom_percent": {"V 3d": 85, "F 2p": 14, "the rest": 1}, "shares_of_the_highest_filled_state_percent": {"V 3d": 88, "F 2p": 11, "the rest": 1}, "shares_of_the_lowest_empty_state_percent": {"V 3d": 85, "F 2p": 13, "the rest": 1}, "other_spins_edge_below_the_valence_band_top_eV": 0.24, "other_spins_edge_above_the_conduction_band_bottom_eV": 2.85, "top_and_bottom_have_opposite_spins": false}, "ground_state": {"method": "r²SCAN+U", "program": "our DFT code", "energy_above_hull_meV_per_atom": 66, "magnetic_order": "ferrimagnetic", "kind_of_order_is_decided_in_this_method": false}, "notes_on_the_results": {"notes": ["The remaining notes are on the crystal's structure and ground state.", "The magnetic order is undecided, since the lowest states are too close to rank with confidence.", "The electrons with a U may settle in several states, and this is the lowest that a search found in this cell."]}, "run_times": {"this_property": ["Our DFT code, r²SCAN+U single point with density of states (38 atoms, 75 k-points, 384-point k-mesh for the density of states, spin-polarised): 6.4 min on 16 vCPUs (AMD EPYC)."]}}